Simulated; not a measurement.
{"formula": "Au2NbGa", "space_group": "P4/mmm", "property": "Mössbauer parameters", "of": {"nucleus": "197Au"}, "method": {"name": "r²SCAN", "program": "dft", "known_error": "Those of linear gold(I) were 11 to 38% too small, and those of square-planar gold(III) up to 1.9 mm/s off, most of all where the measured one is near zero."}, "notes": ["Spin–orbit coupling is left out, which can move the gradients at and beside Au. In our tests it moved some heavy elements' by next to nothing, and Bi's in Bi₂Se₃ by over half.", "The line was fitted to shifts from −1.47 to +2.45 mm/s, so one outside that range may be further off."], "values": {"sites": {"Au": {"isomer_shift_mm_per_s": null, "quadrupole_splitting_mm_per_s": -0.32, "Vzz_1e21_V_per_m2": -3.04, "asymmetry": 0, "Vzz_axis": "along c"}}}, "structure": {"cell": {"a": 2.98, "c": 7.699}, "sites": [["Au", "2g", 0, 0, 0.2566], ["Nb", "1c", 0.5, 0.5, 0], ["Ga", "1d", 0.5, 0.5, 0.5]], "relaxed_in": "r²SCAN", "starting_structure": "a calculated one from the Alexandria database"}, "ground_state": {"method": "r²SCAN", "program": "dft", "energy_above_hull_meV_per_atom": 120, "magnetic_order": "none"}, "notes_on_the_results": {"notes": ["The parameters are for atoms at rest. Velocities are for the γ ray of 77.3 keV. The splitting has the sign of eQVzz, for the ground level's tabulated quadrupole moment Q of +547 mb (Stone, IAEA, INDC(NDS)-0833, 2021).", "At Au the isomer shift comes out as +3.36 mm/s.", "By Löwdin's projections in the DFT code, Au's d orbitals hold 9.57 electrons, and dxy + dx²−y² − (dxz + dyz)/2 − dz² is +0.04, with z along the axis of Vzz. These counts move charge from anions to cations, so they compare only between sites with like neighbours, and to about 0.03 electron. A positive imbalance makes Vzz more positive, but uneven p orbitals, which aren't counted, often outweigh it.", "The isomer shift is against a source in Pt, from the density at the nucleus by a straight line that is fitted to the measured shifts of 12 sites. It misses those by nearly a fifth of their range, so the shift isn't given as a value."]}, "run_times": {"this_property": ["r²SCAN single point with electric field gradients (4 atoms, 14,580 k-points): 2.4 min on 4 vCPUs (Intel Xeon).", "r²SCAN single point with electric field gradients on a coarser k-mesh as a check (4 atoms, 5,600 k-points): 50 s on 4 vCPUs (Intel Xeon).", "r²SCAN single point (4 atoms, 2,904 k-points): 53 s on 4 vCPUs (Intel Xeon).", "Together these used 17 vCPU-minutes."]}}